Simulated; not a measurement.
{"formula": "Ag3CuF6", "space_group": "P-1", "property": "altermagnetism and spin splitting", "method": {"name": "r²SCAN+U (U = 3 eV on Cu)", "program": "dft", "known_error": "Its classing of a given order agreed with a second analysis for all 137 antiferromagnets in our tests, so it is as sure as the calculated order and structure."}, "notes": ["The remaining notes are on the crystal's structure and ground state.", "r²SCAN+U can choose the wrong magnetic order, or give one to a crystal that really has none.", "Where Cu is beyond divalent, the gap and the moments can be false: r²SCAN with a U gave both to LaCuO₃, whose films are paramagnetic metals (Wang et al., arXiv:2504.07369, 2025).", "With a U, an order of the d orbitals can distort a crystal far more than it really does."], "caution": "The crystal's structure or ground state is in some doubt; see the notes after the results.", "values": {"is_altermagnet": false, "largest_spin_moment_within_a_sphere_μB": 0.83}, "structure": {"cell": {"a": 5.864, "b": 6.752, "c": 6.937, "alpha": 91.83, "beta": 90.34, "gamma": 104.37}, "sites": [["Ag", "2i", 0.0306, 0.7698, 0.4301], ["Ag", "2i", 0.2525, 0.4897, 0.0526], ["Ag", "2i", 0.4661, 0.9561, 0.7545], ["Cu", "1a", 0, 0, 0], ["Cu", "1h", 0.5, 0.5, 0.5], ["F", "2i", 0.0452, 0.9396, 0.7388], ["F", "2i", 0.1745, 0.7767, 0.0977], ["F", "2i", 0.205, 0.4789, 0.3563], ["F", "2i", 0.3038, 0.5355, 0.7579], ["F", "2i", 0.3206, 0.193, 0.0077], ["F", "2i", 0.4219, 0.2116, 0.5236]], "relaxed_in": "r²SCAN+U (U = 3 eV on Cu)", "starting_structure": "a calculated one from the Alexandria database"}, "ground_state": {"method": "r²SCAN+U", "program": "dft", "energy_above_hull_meV_per_atom": 23, "magnetic_order": "antiferromagnetic"}, "notes_on_the_results": {"notes": ["In the calculated order, spins are opposed in all of the Ag2–Ag2 pairs at 2.97 Å and in none at 3.08 Å. An element's sites are numbered as they come in the structure. The real crystal's pattern can be another.", "It isn't an altermagnet, since a translation takes one spin's atoms to the other's, which makes the two spins' bands the same at every k-point. None of the orders that were searched is one.", "The remaining notes are on the crystal's structure and ground state.", "The crystal's relaxation began in space group R-3 with 20 atoms in the primitive cell, and didn't keep that symmetry.", "Another structure of this formula, one from OQMD in space group P2_1/c, lies 11 meV per atom below the crystal.", "The crystal has moments on Ag, which has no U, and in our tests on such compounds the gap in r²SCAN+U was typically a third of HSE06's."]}}